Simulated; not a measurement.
{"material": "amorphous Si₇₉Zr₂₁ oxide", "family": "silicate glasses and oxynitrides", "design": {"base": "Si", "second": "Zr", "second_percent": 21, "third": null, "third_percent": 0, "fourth": null, "fourth_percent": 0, "nitrogen": 0}, "nominal_atomic_percent": {"O": 66.67, "Si": 26.33, "Zr": 7.0}, "method": "One cell of this glass, which learned potentials quenched from the melt and DFT then relaxed. One cell's values scatter about the glass's. Springs kept the hot anions from pairing. So fast a quench leaves more disorder than a real glass has, and the composition may really crystallise or unmix. VASP then calculated the cells in r²SCAN+rVV10 at one k-point, without spin. A cell counts as relaxed if no force is over 0.15 eV/Å. A learned potential proposes how the ions follow a strain or a field, and directions in which it slides are pinned. That can leave one cell's modulus a fifth too high. The moduli are Voigt's averages, an upper bound. Neighbours are counted within 1.32 times the cation's usual distance to its three nearest anions, and their means are over the cations. The mean bond length averages each kind of bond's median. The formation energy is from the elements' crystals and molecules, whose runs had their own cutoff and k-meshes, with no correction. The electrons' responses are plain r²SCAN's. The spectrum is of independent electrons on a finer mesh, with the empty bands raised by HSE06's shift. Tauc's line is fitted where α is 30,000 to 200,000 per cm, and no gap is given where it ends well below the cells' lowest transitions. The index is at 633 nm, from ε∞ in a finite field, with that spectrum's dispersion.", "check_against_measurements": {"summary": "Against measurements on dense films and bulk glasses of oxides and oxynitrides, this method's mean error, and its root-mean-square error in a change, were: density 1% low and 5% (45 cases); Young's modulus 18% low and 21% (29 cases); index 1% high and 3% (34 cases); dielectric constant κ 3% low and 37% (76 cases); Tauc gap 13% low and 23% (31 cases, and 1 with no value). Over amorphous materials of all sorts, they were 1% high and 2% for 50 bond lengths, and 1% high and 13% for 53 coordination numbers. No formation energy or thermal conductivity was compared.", "properties": {"density": {"bar": "met", "least_change_taken_as_resolved": "12%"}, "Young's modulus": {"bar": "missed, with an error in a change of 21% (23% among films), against a bar of 11% and 64% for predicting no change", "least_change_taken_as_resolved": "26%"}, "refractive index": {"bar": "missed, with an error in a change of 4.1% among films, against a bar of 3.5% and 19% for predicting no change", "least_change_taken_as_resolved": "7%"}, "dielectric constant κ": {"bar": "missed, with an error in a change of 37% (45% among films), against a bar of 15% and 90% for predicting no change", "least_change_taken_as_resolved": "57%"}, "Tauc gap": {"bar": "missed, with an error in a change of 23%, against a bar of 9% and 39% for predicting no change", "least_change_taken_as_resolved": "26%"}, "mean bond length": {"bar": "missed, with an error in a change of 2.7% among films, against a bar of 2% and 22% for predicting no change", "least_change_taken_as_resolved": "4%"}, "mean coordination number": {"bar": "missed, with an error in a change of 13% (15% among films), against a bar of 10% and 69% for predicting no change", "least_change_taken_as_resolved": "17%"}}}, "atoms_in_the_cell": {"O": 66, "Si": 26, "Zr": 7}, "density_g_per_cm3": 2.803, "youngs_modulus_gpa": 72.266, "mean_coordination": 4.394, "mean_bond_length_angstrom": 1.757, "formation_energy_ev_per_atom": -3.085, "static_dielectric_constant": 5.542, "refractive_index": 1.593, "tauc_gap_ev": 5.456, "bulk_modulus_gpa": 40.848, "shear_modulus_gpa": 29.982, "electronic_dielectric_constant": 2.497, "hse06_gap_between_levels_at_gamma_ev": 5.519, "failures": [], "structure_from_the_learned_potential": {"cubic_cell_side_angstrom": 11.3, "positions_angstrom": {"O": [[2.328, 4.533, 10.304], [8.369, 9.44, 10.758], [4.241, 4.348, 2.415], [6.978, 9.9, 8.592], [2.676, 10.321, 2.739], [0.472, 5.309, 6.866], [2.606, 6.563, 5.612], [0.455, 10.402, 7.051], [3.183, 1.777, 3.032], [5.191, 3.579, 8.165], [8.998, 10.923, 6.744], [4.656, 0.144, 4.199], [3.623, 2.721, 0.369], [3.1, 7.787, 3.37], [0.138, 5.956, 3.502], [10.175, 3.579, 8.314], [10.401, 4.744, 1.403], [0.324, 8.822, 0.435], [9.337, 7.106, 4.459], [6.616, 0.158, 5.81], [5.196, 9.296, 2.745], [9.62, 7.186, 1.961], [9.772, 1.789, 5.879], [1.372, 3.808, 2.357], [4.078, 6.626, 10.282], [8.816, 1.336, 8.626], [3.609, 8.487, 0.842], [5.74, 6.857, 0.987], [0.815, 1.179, 2.784], [7.687, 3.551, 9.378], [9.467, 6.061, 7.92], [6.677, 5.152, 2.712], [5.79, 4.3, 0.334], [5.386, 1.049, 8.264], [5.571, 3.517, 4.529], [0.974, 1.766, 7.079], [6.904, 5.407, 7.703], [7.161, 0.026, 3.376], [10.15, 8.524, 6.314], [1.549, 7.084, 10.07], [10.824, 0.137, 0.65], [2.226, 0.376, 5.087], [11.031, 0.31, 9.567], [1.16, 7.84, 7.312], [3.125, 2.261, 9.147], [1.2, 6.284, 1.196], [7.729, 7.533, 6.585], [3.546, 2.13, 6.59], [7.988, 2.32, 4.37], [0.05, 8.656, 3.268], [7.453, 2.9, 6.871], [9.89, 2.437, 10.695], [10.394, 6.655, 10.9], [2.736, 5.876, 8.101], [8.046, 5.628, 0.459], [10.075, 10.953, 3.529], [10.627, 8.924, 8.869], [7.988, 9.322, 4.789], [9.429, 4.365, 5.899], [5.727, 2.192, 1.886], [7.613, 7.421, 9.244], [1.63, 2.872, 4.788], [4.672, 8.491, 5.357], [4.846, 6.074, 4.402], [1.19, 2.152, 10.928], [5.723, 8.744, 10.54]], "Si": [[8.655, 2.954, 5.715], [0.506, 5.145, 2.15], [2.084, 1.801, 5.948], [11.103, 1.349, 10.849], [1.721, 6.382, 6.942], [7.94, 6.619, 7.893], [1.68, 2.471, 3.21], [5.318, 4.785, 3.588], [9.113, 2.789, 9.305], [4.302, 2.208, 8.033], [4.772, 7.683, 11.299], [7.161, 8.875, 9.809], [10.494, 7.296, 3.347], [8.803, 8.146, 5.556], [9.542, 6.019, 0.844], [2.703, 6.0, 9.705], [2.558, 2.936, 10.488], [11.276, 8.914, 7.37], [6.762, 3.858, 8.044], [6.577, 5.485, 1.121], [4.81, 3.352, 1.237], [10.271, 4.836, 7.231], [3.801, 7.251, 4.754], [3.679, 8.939, 2.403], [0.574, 7.234, 0.032], [3.128, 0.298, 3.743]], "Zr": [[6.032, 1.701, 3.745], [7.174, 0.306, 7.705], [0.257, 10.535, 2.455], [5.977, 9.816, 4.507], [10.646, 0.682, 7.467], [10.287, 9.808, 10.534], [8.661, 0.175, 4.76]]}}, "structure_relaxed_by_dft": {"cubic_cell_side_angstrom": 11.283, "positions_angstrom": {"O": [[2.32, 4.528, 10.298], [8.35, 9.432, 10.755], [4.236, 4.342, 2.42], [6.965, 9.878, 8.572], [2.67, 10.293, 2.739], [0.476, 5.29, 6.858], [2.602, 6.544, 5.6], [0.47, 10.394, 7.05], [3.197, 1.768, 3.03], [5.17, 3.588, 8.147], [8.988, 10.898, 6.732], [4.64, 0.121, 4.212], [3.614, 2.71, 0.379], [3.09, 7.761, 3.359], [0.14, 5.932, 3.497], [10.15, 3.572, 8.303], [10.389, 4.737, 1.386], [0.338, 8.821, 0.44], [9.315, 7.076, 4.46], [6.608, 0.158, 5.788], [5.187, 9.282, 2.732], [9.601, 7.171, 1.963], [9.751, 1.786, 5.866], [1.38, 3.793, 2.332], [4.089, 6.601, 10.267], [8.79, 1.333, 8.62], [3.586, 8.465, 0.836], [5.724, 6.853, 1.008], [0.839, 1.156, 2.772], [7.661, 3.555, 9.359], [9.455, 6.06, 7.914], [6.677, 5.137, 2.71], [5.776, 4.296, 0.332], [5.383, 1.058, 8.241], [5.566, 3.508, 4.539], [0.954, 1.784, 7.07], [6.897, 5.406, 7.667], [7.141, 0.025, 3.361], [10.155, 8.521, 6.28], [1.562, 7.083, 10.052], [10.806, 0.14, 0.655], [2.211, 0.376, 5.084], [11.014, 0.32, 9.554], [1.159, 7.819, 7.31], [3.118, 2.254, 9.139], [1.211, 6.276, 1.191], [7.724, 7.553, 6.589], [3.534, 2.131, 6.576], [7.971, 2.324, 4.346], [0.054, 8.634, 3.281], [7.437, 2.893, 6.855], [9.862, 2.441, 10.688], [10.382, 6.663, 10.878], [2.742, 5.856, 8.088], [8.031, 5.628, 0.444], [10.07, 10.946, 3.513], [10.597, 8.915, 8.852], [7.992, 9.313, 4.763], [9.409, 4.367, 5.887], [5.724, 2.184, 1.893], [7.591, 7.403, 9.248], [1.632, 2.873, 4.77], [4.655, 8.485, 5.348], [4.853, 6.069, 4.398], [1.184, 2.154, 10.924], [5.705, 8.737, 10.532]], "Si": [[8.636, 2.955, 5.693], [0.513, 5.132, 2.139], [2.07, 1.806, 5.941], [11.079, 1.354, 10.842], [1.723, 6.362, 6.933], [7.928, 6.621, 7.888], [1.689, 2.465, 3.193], [5.32, 4.775, 3.591], [9.086, 2.787, 9.296], [4.287, 2.213, 8.019], [4.762, 7.669, 0.002], [7.144, 8.866, 9.802], [10.476, 7.272, 3.35], [8.798, 8.139, 5.544], [9.527, 6.014, 0.834], [2.708, 5.988, 9.692], [2.551, 2.932, 10.479], [11.266, 8.903, 7.359], [6.742, 3.862, 8.019], [6.569, 5.481, 1.119], [4.805, 3.343, 1.24], [10.254, 4.831, 7.222], [3.794, 7.235, 4.747], [3.667, 8.916, 2.396], [0.587, 7.232, 0.03], [3.117, 0.288, 3.742]], "Zr": [[6.014, 1.691, 3.755], [7.164, 0.302, 7.69], [0.271, 10.498, 2.444], [5.973, 9.791, 4.497], [10.627, 0.679, 7.464], [10.265, 9.796, 10.521], [8.654, 0.176, 4.737]]}}, "run_times": ["melt and quench on the learned potential PET-MAD-S 1.6 (with VASP's single points, to correct its pressure), 6 runs (99 to 102 atoms): 3,107 to 5,434 s each on 4 vCPUs (AMD EPYC, Intel Xeon).", "r²SCAN+rVV10 relaxation in VASP, 6 runs (99 to 102 atoms): 237 to 618 s each on 16 vCPUs (AMD EPYC, Intel Xeon).", "r²SCAN response to a field in VASP, 4 runs (99 to 102 atoms): 1,832 to 5,166 s each on 16 vCPUs (AMD EPYC).", "r²SCAN+rVV10 force constants in VASP, 4 runs (99 to 102 atoms): 561 to 752 s each on 16 vCPUs (AMD EPYC, Intel Xeon).", "r²SCAN+rVV10 elastic constants in VASP, 6 runs (99 to 102 atoms): 666 to 1,883 s each on 16 vCPUs (AMD EPYC, Intel Xeon).", "HSE06 levels in VASP, 4 runs (99 to 102 atoms): 168 to 244 s each on 16 vCPUs (AMD EPYC, Intel Xeon).", "r²SCAN optical spectrum in VASP, 4 runs (99 to 102 atoms): 377 to 905 s each on 16 vCPUs (AMD EPYC, Intel Xeon)."]}